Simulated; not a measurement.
{"formula": "Mn2SnV3(PO4)6", "space_group": "P1", "property": "relaxed structure and formation energy", "method": {"name": "r²SCAN+U (U = 1.7 eV on Mn and 1 eV on V)", "program": "dft", "known_error": "On oxides and halides with a U in our tests, it missed measured formation enthalpies by 0.03 eV per atom and volumes by 1% on average. Its competing phases and elements may have used one too. Put on one zero, their energies agreed within 0.13 meV per atom in nine of ten, but about one magnetic run in fifty ended in another state."}, "notes": ["A learned potential took the relaxation's first steps, and DFT finished it. No distortion of lower symmetry was looked for, except any that an order of spins or orbitals brings, so the crystal may be unstable against one.", "The values with spin–orbit coupling rest on a further run, with no atom moved and the spins started along c. All the others leave it out.", "The hull is built from a list of measured and predicted phases of these elements, in the same method. Most of those were relaxed by a learned potential and then loosely by DFT, which in a few left the potential's cell as it was.", "The energies of the metals with a U, and of O₂, F₂ and Cl₂, each have a shift that is fitted to measured formation enthalpies.", "A label such as Mn1 counts that element's sites, in the structure's order.", "Our list of phases has no other structure of this formula, so none was compared.", "The relaxed crystal is itself among the listed phases, one from the Materials Project.", "Its gap is called direct or indirect in the zone of the magnetic cell, which is twice as large as the crystal's primitive cell and folds its bands.", "In our tests on oxides, the gap in r²SCAN with a U missed measured ones by 0.5 eV on average, and was about as often too wide as too narrow.", "r²SCAN+U can choose the wrong magnetic order, or give one to a crystal that really has none.", "With a U, an order of the d orbitals can distort a crystal far more than it really does."], "caution": "Some of these results are doubtful; see the notes after them.", "values": {"formation_energy_eV_per_atom": -2.46, "energy_above_hull_meV_per_atom": 9, "band_gap_eV": 0.41, "gap_is_direct": true, "least_direct_gap_eV": 0.41, "density_g_per_cm3": 3.53, "volume_Å3_per_atom": 12.43, "magnetic_order": "antiferromagnetic", "kind_of_order_is_decided_in_this_method": false, "net_moment_μB_per_formula_unit": 0.0, "formation_energy_with_spin_orbit_eV_per_atom": -2.459, "band_gap_with_spin_orbit_eV": 0.41, "dimensions_of_bonding": 3, "is_polar": true, "nearest_neighbours_Å": {"P–O": 1.5, "V–O": 1.86, "Sn–O": 1.99, "Mn–O": 2.16}, "neighbours": {"Mn1": "6 O at 2.22 to 2.27 Å", "Mn2": "6 O at 2.16 to 2.27 Å", "Sn": "6 O at 1.99 to 2.09 Å [SnO₆ octahedron, angles 78 to 99°]", "V1 and V2": "6 O at 1.92 to 2.06 Å [VO₆ octahedron, angles 81 to 97°]", "V3": "6 O at 1.86 to 1.99 Å [VO₆ octahedron, angles 80 to 98°]", "P1, P2, P3, P4, P5 and P6": "4 O at 1.50 to 1.56 Å", "O1, O3, O4, O7, O8, O17, O20, O23 and O24": "1 P at 1.53 to 1.56 Å, 1 V at 1.97 to 2.06 Å and 1 Mn at 2.16 to 2.27 Å", "O2, O18 and O22": "1 P at 1.56 Å, 1 Sn at 2.08 to 2.09 Å and 1 Mn at 2.26 to 2.27 Å", "O5, O6, O9, O10, O12, O13, O14, O15 and O19": "1 P at 1.50 to 1.54 Å and 1 V at 1.86 to 1.97 Å (P–O–V 152 to 159°)", "O11, O16 and O21": "1 P at 1.53 to 1.54 Å and 1 Sn at 1.99 to 2.00 Å (P–O–Sn 147 to 150°)"}, "shortest_distances_of_other_pairs_Å": {"Mn–V": 2.9, "Mn–Sn": 3.11}, "lowest_mixture_of_other_formulas": [{"formula": "VPO4", "space_group": "Cmcm", "share_of_atoms": 0.333, "formation_energy_eV_per_atom": -2.574, "structure_is_from": "the Materials Project"}, {"formula": "Mn2P2O7", "space_group": "C2/m", "share_of_atoms": 0.229, "formation_energy_eV_per_atom": -2.459}, {"formula": "SnP2O7", "space_group": "P-1", "share_of_atoms": 0.208, "formation_energy_eV_per_atom": -2.341, "structure_is_from": "the Materials Project"}, {"formula": "Mn(VO)2(PO4)2", "space_group": "P2_1/c", "share_of_atoms": 0.208, "formation_energy_eV_per_atom": -2.49, "structure_is_by_analogy": true}, {"formula": "SnO2", "space_group": "P4_2/mnm", "share_of_atoms": 0.021, "formation_energy_eV_per_atom": -1.968, "structure_is_from": "the Materials Project"}], "energy_above_that_mixture_meV_per_atom": 9}, "structure": {"cell": {"a": 8.562, "b": 8.566, "c": 8.591, "alpha": 90.28, "beta": 119.69, "gamma": 119.87}, "sites": [["Mn", "1a", 0, 0, 0], ["Mn", "1a", 0.0097, 0.4952, 0.5062], ["Sn", "1a", 0.7137, 0.6439, 0.3579], ["V", "1a", 0.2825, 0.8564, 0.1426], ["V", "1a", 0.2877, 0.359, 0.6433], ["V", "1a", 0.7107, 0.1454, 0.8568], ["P", "1a", 0.1996, 0.4553, 0.245], ["P", "1a", 0.2122, 0.9616, 0.4615], ["P", "1a", 0.4999, 0.249, 0.041], ["P", "1a", 0.5008, 0.7549, 0.9567], ["P", "1a", 0.7892, 0.5408, 0.7509], ["P", "1a", 0.7915, 0.0451, 0.5464], ["O", "1a", 0.0149, 0.2598, 0.082], ["O", "1a", 0.0372, 0.7637, 0.4494], ["O", "1a", 0.1734, 0.4414, 0.4095], ["O", "1a", 0.1791, 0.9418, 0.2673], ["O", "1a", 0.1817, 0.1129, 0.4984], ["O", "1a", 0.1839, 0.6145, 0.1841], ["O", "1a", 0.324, 0.0879, 0.0596], ["O", "1a", 0.3276, 0.5887, 0.7662], ["O", "1a", 0.3802, 0.8111, 0.9968], ["O", "1a", 0.392, 0.3176, 0.8905], ["O", "1a", 0.4113, 0.4794, 0.2967], ["O", "1a", 0.4339, 0.0027, 0.6209], ["O", "1a", 0.5674, 0.4998, 0.6776], ["O", "1a", 0.5749, 0.9997, 0.3853], ["O", "1a", 0.6198, 0.1849, 0.0008], ["O", "1a", 0.6359, 0.704, 0.1169], ["O", "1a", 0.6736, 0.9178, 0.934], ["O", "1a", 0.6862, 0.4117, 0.2386], ["O", "1a", 0.8104, 0.3811, 0.8148], ["O", "1a", 0.8216, 0.0687, 0.7411], ["O", "1a", 0.8225, 0.8859, 0.5263], ["O", "1a", 0.8251, 0.5509, 0.5886], ["O", "1a", 0.9648, 0.7348, 0.9106], ["O", "1a", 0.9749, 0.2365, 0.5643]], "relaxed_in": "r²SCAN+U (U = 1.7 eV on Mn and 1 eV on V)", "before_relaxation": {"source": "a calculated one from the Materials Project", "space_group": "R3", "cell": {"a": 8.681, "c": 21.389}, "sites": [["Mn", "3a", 0, 0, 0], ["Mn", "3a", 0, 0, 0.496], ["Sn", "3a", 0, 0, 0.6442], ["V", "3a", 0, 0, 0.144], ["V", "3a", 0, 0, 0.3548], ["V", "3a", 0, 0, 0.856], ["P", "9b", 0.0005, 0.2956, 0.7509], ["P", "9b", 0.0441, 0.6693, 0.9157], ["O", "9b", 0.0054, 0.2062, 0.689], ["O", "9b", 0.0178, 0.1833, 0.4203], ["O", "9b", 0.019, 0.8347, 0.92], ["O", "9b", 0.1394, 0.6686, 0.9756], ["O", "9b", 0.1399, 0.6667, 0.8562], ["O", "9b", 0.1414, 0.4717, 0.4755], ["O", "9b", 0.1683, 0.4845, 0.7469], ["O", "9b", 0.168, 0.6878, 0.2436]]}}, "notes_on_the_results": {"notes": ["The crystal's structure is within 0.1 Å of space group R3.", "The crystal's relaxation began in space group R3 with 36 atoms in the primitive cell, and didn't keep that symmetry.", "Through its 6 O, Mn1 shares faces with 2 V, and corners with 6 P. Through its 6 O, Mn2 shares faces with 1 Sn and 1 V, and corners with 6 P. Through its 6 O, Sn shares a face with 1 Mn, and corners with 6 P. Through its 6 O, each V shares a face with 1 Mn, and corners with 6 P. Through its 4 O, each P shares corners with 2 Mn, 1 Sn and 3 V.", "The formation energy is relative to Mn's fitted energy, grey Sn, V's fitted energy, black P (measured enthalpies usually start from red P or else from white P, which lies higher) and O₂'s fitted energy.", "The magnetic order is undecided, since the lowest states are too close to rank with confidence.", "Occupations of the d shells' natural orbitals, out of 1 for each spin, with U = 1.7 eV on Mn and 1 eV on V: Mn1, majority 1.00 × 2, 0.99 × 3 and minority 0.07 × 2, 0.02 × 2, 0.01; Mn2, majority 1.00 × 2, 0.99 × 3 and minority 0.07 × 2, 0.02 × 3; V3, majority 0.99, 0.31, 0.30, 0.24, 0.23 and minority 0.27 × 2, 0.18, 0.17, 0.11; V2, majority 0.98 × 2, 0.23, 0.21, 0.14 and minority 0.20, 0.19, 0.10, 0.07 × 2. Other sites are left out.", "The electrons with a U may settle in several states, and this is the lowest that a search found in this cell. The orbitals with a U have less symmetry than the starting structure, and the atoms were free to follow."]}, "run_times": {"relaxation_and_ground_state": ["The learned potential PET-OMat, first guess at the structure, which DFT may not use (36 atoms): 9 s on 4 vCPUs (Intel Xeon).", "r²SCAN+U single point (36 atoms, 3×3×3 k-mesh, spin-polarised): 39 s on 16 vCPUs (AMD EPYC).", "r²SCAN+U search for the lowest filling of the orbitals, 2 runs (36 atoms, spin-polarised, light settings): 9.4 min (8 k-points) and 32 min (9 k-points) on 4 vCPUs (AMD EPYC).", "r²SCAN+U search for the lowest filling of the orbitals (72 atoms, 4 k-points, spin-polarised, light settings): 88 s on 16 vCPUs (AMD EPYC).", "r²SCAN+U single point, 45 runs (spin-polarised): from 48 s (72 atoms, 12 k-points, light settings) to 12 min (72 atoms, 96 k-points) on 16 vCPUs, summing to 83 min.", "r²SCAN+U relaxation, 9 runs (spin-polarised): from 3.1 min (36 atoms, 48 k-points, 5 steps) to 9.4 min (36 atoms, 98 k-points, 14 steps) on 16 vCPUs (AMD EPYC), summing to 47 min.", "r²SCAN+U relaxation (72 atoms, 96 k-points, spin-polarised, 2 steps): 6.9 min on 32 vCPUs (AMD EPYC).", "r²SCAN+U single point with band energies, 3 runs (72 atoms, spin-polarised): from 1.7 min (18 k-points, bands at 13 k-points) to 11 min (96 k-points, bands at 108 k-points) on 16 vCPUs (AMD EPYC), summing to 22 min.", "r²SCAN+U+SOC single point with band energies (72 atoms, 18 k-points, bands at 13 k-points): 47 min on 32 vCPUs (AMD EPYC).", "Together these used 73 vCPU-hours."]}}